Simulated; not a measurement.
{"film": "amorphous In–Ga–Zn oxide (In:Ga:Zn = 1:3:6)", "defect": "two H in an oxygen vacancy", "method": "Plane-wave PAW DFT in VASP 6.6.1, with the potentials In_d, Ga_d_GW, Zn, O and H, at 450 eV, in a periodic amorphous cell of about 72 metal atoms, made self-consistent at the one k-point (¼, ¼, ¼). Each run begins with a rough one in PBEsol, which in a charged cell gives a BRMIX warning, as it starts from neutral atoms. Every run is a single point at a structure that r²SCAN relaxed in our DFT code, in a cell that a learned potential had quenched. A defect's structure is a minimum from a search about one site. It needn't be the lowest there, nor its charge the stable one. The cell has one defect for about 100 O, and a uniform background cancels any charge. Its O are matched to the perfect film's by the least movement, which also names any vacant site, and a distance from the defect is from the nearest of that site and its H. r²SCAN and LAK are meta-GGAs, and HSE06 is a screened hybrid. A shift is a core electron's binding energy, as XPS sees it, less its element's mean in the perfect cell. An initial-state shift has no hole, and is that of the depth of r²SCAN's 1s level, for the metals too. A shift with the hole comes from the cost in total energy of taking an electron from one atom's O 1s, In 3d, Ga 2p or Zn 2p shell and out of the cell, while the valence electrons relax, without spin, and the atoms and the other core electrons are held. That cost less the 1s level's depth is set against its mean over eight O, or two atoms of that metal, drawn at random from the perfect cell, and the difference is added to the initial-state shift. A defect's cell is aligned with the perfect one on the levels of the half of the atoms that lie furthest from the defect. The atoms described are any hydroxyl's O, the nearest metal to any H on metal and, where electrons are trapped, the nearby metal or pair of metals whose spheres gain most s electrons in r²SCAN. Beside an H, those must also match the metals that hold the electrons in our DFT code. If that leaves no O or no metal, the most changed one is added, which is that within 4 Å whose 1s level the defect moves most, up or down. In, Ga and Zn count as bonded to O within 2.65, 2.35 and 2.5 Å, and to H within 2.45, 2.2 and 2.25, and H to O within 1.3.", "film's_making": "The film is modelled by 8 cubic, periodic and stoichiometric cells of 154 atoms, with no surface and no hydrogen of their own. A learned potential cooled each from a melt, at 10 K/ps from 1,900 to 700 K, at no pressure. r²SCAN relaxed the cells to zero pressure, though a cube keeps a shear stress of about 1 GPa, and aged them: it put a vacancy (neutral, and +2) or a proton at each O, or a hydride beside each metal atom, relaxed, undid that and relaxed again, and kept any form that was over 0.04 eV lower with no O–O or metal–metal bond. A wider search can still find lower ones. A sputtered or ALD film isn't made so, and its structure may differ.", "known_errors": "An initial-state shift can have the wrong sign beside a defect: in our first 450 or so defects, r²SCAN's hole added 0.4 to 1.0 eV at a hydroxyl, and took 0.3 to 1.0 eV from a metal with trapped electrons, 0.2 ± 0.1 from a hydride's metal and 0.1 ± 0.2 from an O beside a vacancy. Beside a charged defect that was alone, with no free carriers, the shifts would be roughly 0.2 eV higher for each positive charge and lower for each negative one, which can be 100% of them, and that isn't added. The few drawn atoms leave the zero of the shifts with a hole unsure by about 0.04 eV, or 8% of a shift of 0.5 eV. In five defects' cells, a cutoff of 600 eV or four k-points moved r²SCAN's shifts by at most 0.01 eV, or 2% of their mean size. Between gases, such shifts were within about 5% of those of PySCF with all electrons, though each metal had only two or three gases. No larger cell was tried, and no second code has repeated a film.", "lab_check": "Against hydroxyls' measured O 1s shifts in eight crystalline hydroxides and oxyhydroxides, r²SCAN's were 14% (0.16 eV) off on average, mostly too small, which passes our bar of 25%. LAK's and HSE06's were 12% off. In amorphous InGaZnO₄, ZnGa₂O₄ and ZnAl₂O₄, seven separations of O 1s from a metal's line, less the same in that metal's own oxide, were 92% (0.23 eV) off in r²SCAN, which misses that bar, though the sources themselves scatter by 0.1 to 0.3 eV. The shifts of metal–metal bonds in GaSe and InSe had the right sign and were 33% too small, but are too few for a test. No shift at a vacancy or a hydride was checked.", "series": "XPS shifts: pairs of H in oxygen vacancies in amorphous In–Ga–Zn oxide (In:Ga:Zn = 1:3:6)", "cell": {"name": "cell 5, site 106", "atoms_with_no_defect": "In7 Ga21 Zn42 O84", "side_Å": 12.36, "film's_density_g/cm³": 5.44}, "charge": "+2", "hydrogen_is": "one H on metal and a hydroxyl", "metals_about_the_vacant_site_in_the_perfect_film": "GaZn3", "atoms_within_4_Å_of_the_defect_or_described_below,_by_their_numbers_in_this_cell,_xyz_in_Å": "the vacant site: -0.22 0.57 0.83; H 153: 0.00 0.00 0.00; H 154: -2.15 1.21 1.98; O 114: -1.45 1.66 1.46; Ga 24: -1.22 1.01 -0.33; Zn 28: -0.34 -1.55 0.68; O 111: -2.62 0.24 3.51; Zn 29: 0.16 1.21 2.75; O 110: 1.68 1.73 1.69; Zn 51: -1.45 3.64 2.14; O 138: -3.91 3.11 2.17; Zn 67: 1.18 2.59 -0.03; O 92: -0.21 -1.38 2.56; O 118: -0.28 2.25 -1.36; O 86: 2.67 -0.28 -0.56; O 93: -1.56 -2.14 -0.78; Ga 8: -3.99 -0.86 2.82; O 147: -2.77 0.24 -0.86; O 103: 0.94 -2.79 -0.16; O 129: -0.35 2.98 3.61; Ga 11: -1.11 -0.78 4.06; O 117: -0.08 -0.48 -3.08; Zn 58: -3.05 1.36 5.03; Ga 14: -4.11 3.19 0.37; O 133: -3.33 -1.80 1.42; Ga 17: 2.38 -2.04 -0.98; Ga 7: -1.11 -1.87 -2.60; In 3: 3.16 0.28 1.42; Zn 37: -5.35 2.14 3.03; O 87: -5.50 0.18 2.36; Zn 40: 0.06 1.45 -3.22; O 79: 0.36 4.06 1.03; O 94: -2.91 2.99 -1.01; O 126: 0.19 0.48 4.58; Zn 30: -3.43 -1.55 -0.50; O 137: -5.14 1.79 -0.40", "atoms": [{"line": "O 1s of atom 114", "is": "a hydroxyl's O", "neighbours_(and_how_many_O_each_metal_has)": "Ga at 1.92 Å (3 O), Zn at 2.09 Å (4 O), Zn at 2.11 Å (4 O); H at 0.984 Å", "from_the_defect_Å": 0.98, "in_the_perfect_film": "Ga at 1.85 Å (4 O), Ga at 1.89 Å (5 O), Zn at 1.93 Å (4 O)", "moved_from_there_Å": 1.38, "initial-state_shift_in_r²SCAN_eV": 1.43, "of_which_the_change_from_the_perfect_film_eV": 1.62, "shift_with_the_hole_eV": {"r²SCAN": 2.09, "LAK": 2.22, "HSE06": 2.12}}, {"line": "Ga 2p of atom 24", "is": "the nearest metal to an H on metal", "neighbours": "O at 1.80, 1.86 and 1.92 Å; H at 1.62 Å; nearest metal Zn at 2.89 Å", "from_the_defect_Å": 1.6, "in_the_perfect_film": "O at 1.83, 1.83, 1.85 and 1.91 Å; nearest metal Zn at 2.87 Å", "moved_from_there_Å": 0.56, "initial-state_shift_in_r²SCAN_eV": 0.73, "of_which_the_change_from_the_perfect_film_eV": 0.94, "shift_with_the_hole_eV": {"r²SCAN": 0.6, "LAK": 0.62, "HSE06": 0.61}}], "other_atoms_within_4_Å": {"columns": "the atom (and its neighbours), its distance from the defect in Å, its initial-state shift in r²SCAN, and the change in that from the perfect film, in eV", "rows": ["Zn 28 (3 O and 1 H, was 4 O) 1.72 0.77 0.74", "O 111 (Ga2Zn) 1.87 0.74 0.27", "Zn 29 (4 O) 2.06 0.46 0.23", "O 110 (In2Zn2) 2.38 0.36 0.44", "Zn 51 (4 O) 2.53 0.30 0.53", "O 138 (InGaZn, was InGa2Zn) 2.60 0.11 0.54", "Zn 67 (4 O, was 5 O) 2.60 0.09 0.19", "O 92 (GaZn2) 2.62 0.08 0.43", "O 118 (GaZn3) 2.64 0.77 0.47", "O 86 (InGaZn) 2.74 -0.20 -0.15", "O 93 (InGaZn2) 2.76 0.10 0.01", "Ga 8 (4 O) 2.90 0.05 0.04", "O 147 (Ga2Zn) 2.91 0.13 0.28", "O 103 (InGaZn2) 2.95 -0.11 -0.10", "O 129 (InZn3) 3.01 -0.31 -0.01", "Ga 11 (4 O) 3.06 0.24 0.21", "O 117 (GaZn2) 3.11 -0.14 0.08", "Zn 58 (4 O) 3.19 0.49 0.01", "Ga 14 (4 O, was 5 O) 3.22 0.28 0.62", "O 133 (GaZn2) 3.29 -0.12 0.03", "Ga 17 (4 O) 3.29 -0.24 -0.16", "Ga 7 (4 O) 3.39 0.09 0.02", "In 3 (5 O) 3.44 -0.11 -0.06", "Zn 37 (4 O) 3.49 0.01 0.11", "O 87 (Ga2Zn2) 3.52 1.09 -0.03", "Zn 40 (4 O) 3.53 0.05 0.13", "O 79 (InZn3) 3.54 -0.11 0.14", "O 94 (Ga2Zn) 3.56 0.25 0.78", "O 126 (GaZn3) 3.57 0.34 0.04", "Zn 30 (4 O) 3.79 -0.02 -0.03", "O 137 (Ga3) 3.87 0.77 0.53"]}, "initial-state_shifts_in_r²SCAN_of_the_cell's_82_O_other_than_a_hydroxyl's": {"mean_change_from_the_perfect_film_of_the_17_within_4_Å_eV": 0.22, "greatest_eV": {"here": 1.09, "at_the_same_sites_in_the_perfect_film": 1.12}, "number_over_+0.8_eV": {"here": 3, "at_the_same_sites_in_the_perfect_film": 2}}, "rough_addition_to_the_shifts_beside_the_defect_if_it_were_alone,_with_no_background_or_free_carriers,_as_a_point_charge_in_the_film's_calculated_static_permittivity_eV": 0.47, "mean_seconds_for_one_hole_on_16_vCPUs,_with_the_last_two_starting_from_r²SCAN's_orbitals": {"the start in PBEsol": 220, "r²SCAN": 286, "LAK": 358, "HSE06": 2162}, "run_times": ["r²SCAN ground state, with core levels and field gradients, in VASP, 2 runs (154 to 155 atoms): 393 to 549 s each on 16 vCPUs (AMD EPYC, Intel Xeon).", "single points with a core hole in r²SCAN, then LAK, then HSE06, in VASP, 2 runs (155 atoms): 2,526 to 3,530 s each on 16 vCPUs (AMD EPYC, Intel Xeon).", "LAK ground state, with core levels and field gradients, in VASP (155 atoms): 453 s on 16 vCPUs (Intel Xeon).", "HSE06 ground state, with core levels and field gradients, in VASP (155 atoms): 2,989 s on 16 vCPUs (Intel Xeon)."]}